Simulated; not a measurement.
{"formula": "MgSO4", "space_group": "Pnma", "property": "surface energy and band edges", "of": {"face": "(1 0 0)", "termination": "half a plane of Mg, with 3 O at 1.07 Å beneath it as cut"}, "method": {"name": "r²SCAN on a slab, with HSE06 for the band edges that are marked so", "program": "dft", "known_error": "In our tests on ten faces, ionisation energies were on average 0.4 eV off in HSE06 and 0.8 in r²SCAN, and up to 1.1 and 1.7 too low (MgO), and seven faces' affinities 0.3 and 0.4 eV off on average, and up to 0.9 and 1.2; the surface energy is untested."}, "notes": ["The band edges are the crystal's own, and leave out the face's states in the gap.", "The cut leaves half of one plane on each side, and a face that ends in a whole plane can have very different values.", "The cut breaks 18.9 Mg–O (1.98 to 2.26 Å) bonds per nm², for the two new faces together.", "The slab is bare and stoichiometric. A learned potential (PET-OMat) chose its cut and starting positions, from which r²SCAN relaxed it, with its middle held. A reconstruction may have been missed.", "The remaining notes are on the crystal's structure and ground state.", "The gap in r²SCAN is typically 20 to 30% too narrow, by our tests."], "caution": "Some of these results are doubtful; see the notes after them.", "structure": {"cell": {"a": 8.611, "b": 6.66, "c": 4.756}, "sites": [["Mg", "4a", 0, 0, 0], ["S", "4c", 0.1788, 0.25, 0.476], ["O", "4c", 0.1244, 0.25, 0.7728], ["O", "4c", 0.3529, 0.25, 0.4613], ["O", "8d", 0.1249, 0.0674, 0.3367]], "relaxed_in": "r²SCAN", "starting_structure": "a measured one from the Crystallography Open Database", "slab": {"atoms": 72, "thickness_A": 25.8, "surface_cell": {"a": 4.76, "b": 6.66, "gamma": 90.0}}}, "values": {"surface_energy_J_per_m2": 1.02, "ionisation_energy_eV": 7.44, "electron_affinity_eV": 0.8, "ionisation_energy_hse06_eV": 8.34, "electron_affinity_hse06_eV": 0.5, "gap_at_face_eV": 6.07, "filled_surface_states_above_valence_top_eV": 0.25, "empty_surface_states_below_conduction_bottom_eV": 0.31, "tensile_surface_stress_averaged_over_directions_N_per_m": -1.5, "outer_atoms_move_out_from_slab_middle_A": {"Mg": -1.08}}, "ground_state": {"method": "r²SCAN", "program": "dft", "energy_above_hull_meV_per_atom": 5, "magnetic_order": "none"}, "notes_on_the_results": {"notes": ["Relaxing moves Mg atoms by up to 1.1 Å, so the values are of a face that has rearranged, and may no longer end as it was cut.", "The lowest of the face's empty states lies only 1.11 eV under the vacuum level, and so may reach well outside the face.", "The gap is wider than any in our tests, so the band edges may be off by more than in those.", "Another cut of this face gives 0.96 J/m².", "The remaining notes are on the crystal's structure and ground state.", "The crystal lies 5 meV per atom above another structure of this formula, a measured one (COD 2300128) in space group Cmcm."]}, "run_times": {"this_property": ["The learned potential PET-OMat, first guess at the structure, which DFT may not use (24 atoms): 9 s on 4 vCPUs (Intel Xeon).", "The learned potential PET-OMat, screening and relaxations of candidate slabs, 4 runs: from 2.4 min (at most 128 atoms, 1 face) to 12 min (at most 128 atoms, 12 faces) on 16 vCPUs (AMD EPYC), summing to 23 min.", "r²SCAN relaxation in a fixed cell, 8 runs (cell with vacuum): from 26 s (48 atoms, 8 k-points, 7 steps) to 1.9 min (144 atoms, 4 k-points, 7 steps) on 16 vCPUs (Intel Xeon), summing to 7.4 min.", "r²SCAN single point, 9 runs (cell with vacuum): from 33 s (72 atoms, 10 k-points) to 99 s (144 atoms, 6 k-points) on 16 vCPUs (Intel Xeon), summing to 7.4 min.", "r²SCAN single point, 6 runs: from 18 s (24 atoms, 54 k-points) to 60 s (48 atoms, 6 k-points, cell with vacuum) on 4 vCPUs (Intel Xeon), summing to 3.6 min.", "r²SCAN single point with band energies, 4 runs (cell with vacuum): from 76 s (72 atoms, 10 k-points, bands at 18 k-points) to 4.7 min (144 atoms, 6 k-points, bands at 14 k-points) on 16 vCPUs (Intel Xeon), summing to 9.0 min.", "r²SCAN single point with band energies, 2 runs (24 atoms, bands at 1 k-point): 9 s (24 k-points) and 14 s (32 k-points) on 4 vCPUs (Intel Xeon).", "HSE06 single point with band energies (24 atoms, 24 k-points, bands at 2 k-points): 20 s on 16 vCPUs (AMD EPYC).", "HSE06 single point, 4 runs (cell with vacuum): from 79 s (48 atoms, 6 k-points) to 6.5 min (96 atoms, 4 k-points) on 16 vCPUs (Intel Xeon), summing to 11 min.", "Together these used 16 vCPU-hours.", "These runs were for 4 cuts of its faces together."]}}